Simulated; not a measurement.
{"formula": "Tl2ZnFeF6", "space_group": "Immm", "property": "relaxed structure and formation energy", "method": {"name": "r²SCAN+U (U = 2.5 eV on Fe)", "program": "our DFT code", "known_error": "On oxides and halides with a U in our tests, it missed measured formation enthalpies by 0.03 eV per atom and volumes by 1% on average. Its competing phases and elements may have used any of our builds. Put on one zero, their energies agreed within 0.13 meV per atom in nine of ten, but about one magnetic run in fifty ended in another state."}, "notes": ["A learned potential took the relaxation's first steps, and DFT finished it. No distortion of lower symmetry was looked for, except any that an order of spins or orbitals brings, so the crystal may be unstable against one.", "The values with spin–orbit coupling rest on a further run, with no atom moved and the spins started along c. All the others leave it out. In our tests on six compounds, our DFT code and VASP differed by 0.01 eV per atom on average in the coupling's effect on the formation energy.", "The hull is built from a list of measured and predicted phases of these elements, in the same method. Most of those were relaxed by a learned potential and then loosely by DFT, which in a few left the potential's cell as it was.", "The energies of the metals with a U, and of O₂, F₂ and Cl₂, each have a shift that is fitted to measured formation enthalpies.", "In our tests on fluorides of Cr and Co, the method favoured the metal's higher valence by about 0.2 eV per metal atom, which bears on the energy above the hull.", "A label such as F1 counts that element's sites, in the structure's order.", "The formation energy is relative to hcp Tl, hcp Zn, Fe's fitted energy and F₂'s fitted energy.", "Our list of phases has no other structure of this formula, so none was compared.", "Its gap is called direct or indirect in the zone of the magnetic cell, which is twice as large as the crystal's primitive cell and folds its bands.", "In our tests on five chlorides and bromides, the gap in r²SCAN with a U was up to 1.5 eV too narrow. We have tested no fluoride, whose gap may be several eV too narrow.", "With spin–orbit coupling a gap in r²SCAN+U is usually too narrow, so it needn't be nearer the real one than the gap without.", "r²SCAN+U can choose the wrong magnetic order, or give one to a crystal that really has none."], "caution": "Some of these results are doubtful; see the notes after them.", "structure": {"cell": {"a": 5.802, "b": 5.902, "c": 8.362}, "sites": [["Tl", "4i", 0, 0, 0.2519], ["Zn", "2b", 0, 0.5, 0.5], ["Fe", "2d", 0.5, 0, 0.5], ["F", "4j", 0.5, 0, 0.2436], ["F", "8n", 0.2476, 0.2457, 0]], "relaxed_in": "r²SCAN+U (U = 2.5 eV on Fe)", "before_relaxation": {"source": "a calculated one from the Alexandria database", "space_group": "Immm", "cell": {"a": 5.911, "b": 6.001, "c": 8.498}, "sites": [["Tl", "4i", 0, 0, 0.2518], ["Zn", "2b", 0, 0.5, 0.5], ["Fe", "2d", 0.5, 0, 0.5], ["F", "4j", 0.5, 0, 0.2445], ["F", "8n", 0.2472, 0.2469, 0]]}}, "values": {"formation_energy_eV_per_atom": -2.338, "energy_above_hull_meV_per_atom": 0, "band_gap_eV": 2.67, "gap_is_direct": true, "least_direct_gap_eV": 2.67, "density_g_per_cm3": 7.47, "volume_Å3_per_atom": 14.32, "magnetic_order": "antiferromagnetic", "kind_of_order_is_decided_in_this_method": true, "net_moment_μB_per_formula_unit": 0.0, "formation_energy_with_spin_orbit_eV_per_atom": -2.298, "band_gap_with_spin_orbit_eV": 2.51, "dimensions_of_bonding": 3, "is_polar": false, "nearest_neighbours_Å": {"Zn–F": 2.04, "Fe–F": 2.08, "Tl–F": 2.9}, "neighbours": {"Tl": "12 F (2 at 2.90, 4 at 2.93 and 6 at 2.95 Å) [TlF₁₂ cuboctahedron]", "Zn": "6 F (2 at 2.04 and 4 at 2.06 Å) [ZnF₆ octahedron]", "Fe": "6 F (4 at 2.08 and 2 at 2.14 Å) [FeF₆ octahedron]", "F1": "1 Zn at 2.04 Å, 1 Fe at 2.14 Å (Zn–F–Fe 180°) and 4 Tl (2 at 2.90 and 2 at 2.95 Å)", "F2": "1 Zn at 2.06 Å, 1 Fe at 2.08 Å (Zn–F–Fe 178°) and 4 Tl (2 at 2.93 and 2 at 2.95 Å)"}, "shortest_distances_of_other_pairs_Å": {"Tl–Fe": 3.57, "Tl–Zn": 3.59}, "lowest_mixture_of_other_formulas": [{"formula": "TlFeF3", "space_group": "Cmmm", "share_of_atoms": 0.5, "formation_energy_eV_per_atom": -2.315, "structure_is_from": "the Materials Project"}, {"formula": "TlZnF3", "space_group": "Pm-3m", "share_of_atoms": 0.5, "formation_energy_eV_per_atom": -2.36, "structure_is_from": "the Materials Project"}], "energy_above_that_mixture_meV_per_atom": 0}, "notes_on_the_results": {"notes": ["Through its 12 F, Tl shares faces with 6 Tl, 4 Zn and 4 Fe, and corners with 12 Tl. Through its 6 F, Zn shares faces with 8 Tl, and corners with 6 Fe. Through its 6 F, Fe shares faces with 8 Tl, and corners with 6 Zn.", "Occupations of the d shells' natural orbitals, out of 1 for each spin, with U = 2.5 eV on Fe: Fe, majority 1.00 × 3, 0.99 × 2 and minority 0.99, 0.08, 0.07, 0.03 × 2.", "The electrons with a U may settle in several states, and this is the lowest that a search found in this cell."]}, "run_times": {"relaxation_and_ground_state": ["The learned potential PET-OMat, first guess at the structure, which DFT may not use (10 atoms): 10 s on 4 vCPUs (Intel Xeon).", "Our DFT code, r²SCAN+U single point, 12 runs: from 6 s (10 atoms, 4×4×4 k-mesh, light settings) to 19 s (20 atoms, 24 k-points, spin-polarised, light settings) on 4 vCPUs, summing to 2.5 min.", "Our DFT code, r²SCAN+U search for the lowest filling of the orbitals, 2 runs (spin-polarised, light settings): 11 s (20 atoms, 8 k-points) and 13 s (10 atoms, 16 k-points) on 4 vCPUs (Intel Xeon).", "Our DFT code, r²SCAN+U relaxation (10 atoms, 4×4×4 k-mesh, spin-polarised, 7 steps): 24 s on 4 vCPUs (Intel Xeon).", "Our DFT code, r²SCAN+U relaxation, 3 runs (spin-polarised, 2 steps): from 10 s (10 atoms, 384 k-points) to 22 s (20 atoms, 192 k-points) on 16 vCPUs (Intel Xeon), summing to 43 s.", "Our DFT code, r²SCAN+U single point with band energies, 3 runs (20 atoms, spin-polarised): from 10 s (30 k-points, bands at 10 k-points) to 43 s (192 k-points, bands at 77 k-points) on 16 vCPUs (Intel Xeon), summing to 85 s.", "Our DFT code, r²SCAN+U+SOC single point with band energies, 2 runs (20 atoms, 30 k-points): 35 s (bands at 10 k-points) and 51 s (with a search for the band edges over many further k-points) on 16 vCPUs (Intel Xeon).", "Together these used 71 vCPU-minutes."]}}